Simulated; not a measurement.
{"formula": "Bi2GeSe4", "space_group": "R-3m", "property": "point defect", "of": {"defect": "Bi vacancy"}, "method": {"name": "r²SCAN+rVV10 supercell at one k-point, searched from several starting structures in PBEsol, corrected for its size, and set against HSE06's band edges", "program": "VASP 6.6.1, with our DFT code for the band edges and the permittivity, and pydefect 0.10.1 for the correction"}, "notes": ["The remaining notes are on the crystal's structure and ground state.", "The ground state's two gaps alone don't show whether spin–orbit coupling has inverted the bands.", "Without spin–orbit coupling, the gap in r²SCAN+rVV10 of a compound of Pb, Bi or Po can be far wider than the real one, as it is in PbTe and Bi₂Te₃.", "With spin–orbit coupling a gap in r²SCAN+rVV10 is usually too narrow, unless the bands are inverted, so it needn't be nearer the real one than the gap without."], "caution": "Some of these results are doubtful; see the notes after them.", "values": {"host_band_gap_eV": 0.86, "stable_charges": [3, -3], "further_charges_may_be_stable": true, "transition_levels": [{"charges": "+3/-3", "above_valence_band_eV": 0.06, "below_conduction_band_eV": 0.8}], "formation_energy_with_fermi_level_at_valence_band_top_eV": {"+3": 1.43, "+2": 1.67, "+1": 1.64, "-3": 1.77}, "formation_energy_with_fermi_level_in_mid_gap_eV": 0.49, "growth_for_these_energies": {"favours_the_defect": "most", "chemical_potentials_from_elements_at_0_K_eV": {"Bi": -0.47}, "in_equilibrium_with": ["the phases into which the crystal would decompose, in its place", "solid Bi₂Se₃ from the Materials Project", "solid GeSe from Alexandria", "solid GeSe₂ from the Materials Project"]}, "opposite_growth": {"chemical_potentials_from_elements_at_0_K_eV": {"Bi": -0.37}, "in_equilibrium_with": ["the phases into which the crystal would decompose, in its place", "elemental Ge", "solid Bi₂Se₃ from the Materials Project", "solid GeSe from Alexandria"], "adds_to_formation_energy_eV": 0.1}, "capture_of_a_carrier": {"charge_before": 3, "captures": "electron", "zero_phonon_line_eV": 0.61, "relaxation_energy_eV": 0.69, "mean_phonon_energy_meV": 13, "huang_rhys_factor": 53.2, "classical_barrier_to_nonradiative_capture_eV": 0.0, "emission_peak_if_radiative_eV": null, "emission_width_at_300_K_eV": null}}, "structure": {"cell": {"a": 4.092, "c": 39.115}, "sites": [["Bi", "6c", 0, 0, 0.4237], ["Ge", "3a", 0, 0, 0], ["Se", "6c", 0, 0, 0.1307], ["Se", "6c", 0, 0, 0.2935]], "relaxed_in": "r²SCAN+rVV10", "starting_structure": "a calculated one from the Alexandria database"}, "ground_state": {"method": "r²SCAN+rVV10", "program": "our DFT code", "energy_above_hull_meV_per_atom": 27, "magnetic_order": "none"}, "notes_on_the_results": {"notes": ["Charges from +3 to −3 were calculated, in a supercell of 49 atoms whose images lie 10.8 Å apart. There, at one mean-value k-point, away from Γ, VASP relaxed 44 defect structures with PBEsol, and then, with r²SCAN+rVV10, the best at each charge that the defect held. A relaxation stops, often at its first step in the second functional, once it is predicted to gain under 4 meV more in the first or 8 meV in the second, and that gain is counted. One that runs out of steps may have up to 50 meV left. The size correction (after Kumagai and Oba) uses a static permittivity taken as 20 to over 200 by axis. In our DFT code's perturbation theory with r²SCAN a polar vibration is too near zero in frequency to fix the permittivity, and that vibration is taken as real and very soft.", "Aligned by the mean electrostatic potential, HSE06's valence-band top lies 0.12 eV below r²SCAN+rVV10's, and its conduction-band bottom 0.07 eV above r²SCAN+rVV10's, whose gap is 0.67 eV with the supercell's settings. These values leave out spin–orbit coupling, which narrows the ground state's gap by 0.46 eV. Unless it is said below, a deep level stays put while those edges move, so its depth changes by that edge's shift.", "The level (+3/−3) takes more than one electron at once (negative U), and there the charge +2 lies 0.19 eV higher, +1 lies 0.09 eV higher, 0 lies 0.16 eV higher by a hydrogen-like estimate, −1 lies 0.10 eV higher by a hydrogen-like estimate and −2 lies 0.05 eV higher by a hydrogen-like estimate.", "At a charge of −3, its 6 nearest Se (at first 2.84 to 3.08 Å away) move by under 0.05 Å on average. At a charge of +3, one Se atom nearby moves 3.3 Å, into the empty site, and then has 3 Se at 2.42 to 2.55 Å.", "At a charge of +1 it or the atoms near it can rearrange, but the best such structure that was found misses being stable by 0.09 eV where it comes nearest: one Se atom nearby moves 2.6 Å, into the empty site, and then has 2 Se at 2.41 Å.", "These energies put the crystal 27 meV per atom above its competing phases of other formulas, which is within the functional's error, so it is taken as level with them, which narrows the chemical potentials' range or fixes them.", "At a charge of +3 the defect can capture an electron from the conduction-band bottom, which frees 0.61 eV. The atoms then move, by 7.5 amu^½ Å in mass-weighted distance, and give 0.69 eV to phonons, which is more than that, so it gives off no light. Of that relaxation, 0.02 eV is the correction for the cell's size, mostly for the ions' polarisation beyond it. The motion and its forces are only those within the cell. By the forces that set off that motion, the phonons' mean energy is 13 meV, and so the Huang–Rhys factor is 53. The two states' parabolas cross 0.00 eV up, which is the classical barrier to capture without light. Any error in HSE06's gap passes into these energies. This capture is at the level (+3/+2), 0.24 eV above the valence-band top and 0.61 eV below the conduction-band bottom. That isn't among the levels above, since the state at a charge of +2 misses being stable by 0.19 eV where it comes nearest. In that state, with one unpaired electron and 37% of the atoms' spin on two Se and one Ge, one Se atom nearby moves 2.8 Å, into the empty site, and then has 2 Se at 2.40 Å. Stiff modes rule the phonons' mean energy, so the Huang–Rhys factor is a lower bound. In our tests in GaN, this method's emission peaks were 0.15 to 0.9 eV too low.", "At a charge of −1 or above, the vacancy's holes can bond the anions around it in many ways. So further starting structures brought those anions together, or moved one towards the empty site. The most promising new structures, if any, were also relaxed in r²SCAN+rVV10, and count where it finds them clearly lower. A still lower one isn't ruled out. That near the valence-band top, and at so high a charge, (+3/−3) may not lie in the gap at all, given the error of the correction for the cell's size.", "With the Fermi level less than 0.26 eV below the conduction-band bottom its energy is below zero, so it would form until it had pushed the Fermi level back.", "At a charge of +3 it has in effect become Se on Bi's site beside a vacancy of Se. No barrier to that change was calculated, so a plain vacancy may persist, with other levels. Only the nearest neighbours are listed, so longer bonds may be left out."], "on_the_method": {"known_error": "This sort of defect wasn't checked systematically, but donors' levels deeper than 0.1 eV were 0.4 eV from measured ones on average, and anion vacancies' 0.6 eV; formation energies were 0.5 eV off for Schottky and Frenkel pairs, nearly all in halides, and a like calculation of neutral oxygen vacancies was 0.8 eV off."}}, "run_times": {"this_property": ["Our DFT code, r²SCAN single point, 2 runs (7 atoms): 9 s (64 k-points) and 13 s (256 k-points) on 4 vCPUs (AMD EPYC).", "Our DFT code, r²SCAN single point with band energies, 2 runs (7 atoms, 64 k-points): 7 s (bands at 3 k-points) and 14 s (bands at 49 k-points) on 4 vCPUs (AMD EPYC).", "Our DFT code, HSE06 single point with band energies (7 atoms, 100 k-points, bands at 4 k-points): 62 s on 16 vCPUs (AMD EPYC).", "Our DFT code, r²SCAN single point with band energies (7 atoms, 98 k-points, bands at 4 k-points): 7 s on 4 vCPUs (AMD EPYC).", "Our DFT code, r²SCAN DFPT Γ-point phonons, permittivity and Born charges with their ground state (7 atoms, 256 k-points, 800-point k-mesh for the density and further k-points of its own for the field's response): 81 s on 16 vCPUs (AMD EPYC).", "Our DFT code, r²SCAN DFPT Γ-point phonons with their ground state (7 atoms, 968 k-points): 91 s on 16 vCPUs (AMD EPYC).", "pydefect, finite-size charge corrections, 49 runs: 2 to 5 s each on 4 vCPUs (AMD EPYC), summing to 2.1 min.", "Its runs, timed or not, include those on the perfect crystal, and any on an element, but not those behind its hull of competing phases."]}}